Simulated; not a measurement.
{"formula": "In2SiS3", "space_group": "P-1", "property": "Seebeck coefficient against doping and temperature", "of": {"carriers": "holes"}, "method": {"name": "Boltzmann equation at a constant relaxation time, on r²SCAN's bands with spin–orbit coupling and without rVV10", "program": "The DFT code and BoltzTraP2 26.3.1", "known_error": "In our only tests with gaps over 1 eV in r²SCAN, on three oxides and TiCoSb, whose gaps reach 2.2 eV, it fell short of all 14 measured coefficients, typically by a third."}, "notes": ["BoltzTraP2 interpolated the bands from 605 k-points that symmetry leaves distinct, and misses further points near the edges by about 2 meV.", "Each mass is that of one parabolic band with as many holes and the same conductivity or Seebeck coefficient.", "The values without an axis are for grains of all orientations side by side. In so low a symmetry the axes are the conductivity's principal ones, which are found anew at each doping and temperature.", "While one sign of carrier conducts, the coefficient depends on how the relaxation time changes with energy, and not on its length. The second set of values has scattering in proportion to the density of states, which in doped crystals missed measurements by more, nearly always falling short, and sometimes had the wrong sign.", "The highest power factor is sought among the dopings of 10¹⁷ to 10²¹ per cm³ that give the coefficient the carriers' own sign, and leave the Fermi level within 0.5 eV of the gap.", "Doping only moves the Fermi level in the static crystal's bands, which is crude at 10²¹ per cm³. Phonon drag and polarons are left out, and whether the crystal can be so doped or so heated isn't calculated.", "The remaining notes are on the crystal's structure and ground state.", "The gap in r²SCAN+rVV10 is typically 20 to 30% too narrow, by our tests."], "caution": "The crystal's structure or ground state is in some doubt; see the notes after the results.", "values": {"net_doping_per_cm3": [1e+18, 1e+19, 1e+20, 1e+21], "seebeck_coefficient_microvolt_per_K": {"300 K": [543, 347, 167, 49], "600 K": [644, 447, 254, 89], "900 K": [694, 497, 301, 118]}, "seebeck_coefficient_with_scattering_by_density_of_states_microvolt_per_K": {"300 K": [481, 286, 109, 33], "600 K": [577, 380, 190, 58], "900 K": [635, 438, 244, 82]}, "seebeck_coefficient_by_axis_microvolt_per_K": {"best conducting": {"300 K": [542, 346, 166, 50], "600 K": [642, 444, 252, 89], "900 K": [692, 494, 298, 117]}, "second": {"300 K": [542, 345, 167, 48], "600 K": [644, 447, 255, 88], "900 K": [694, 497, 301, 118]}, "third": {"300 K": [554, 358, 177, 50], "600 K": [655, 457, 264, 95], "900 K": [704, 507, 311, 127]}}, "conductivity_over_relaxation_time_1e18_per_ohm_m_s": {"300 K": [0.037, 0.37, 3.6, 28], "600 K": [0.033, 0.32, 3.2, 26], "900 K": [0.028, 0.28, 2.8, 23]}, "conductivity_over_relaxation_time_by_axis_1e18_per_ohm_m_s": {"best conducting": {"300 K": [0.06, 0.6, 5.8, 44], "600 K": [0.052, 0.52, 5.0, 40], "900 K": [0.045, 0.45, 4.4, 37]}, "second": {"300 K": [0.04, 0.4, 3.8, 30], "600 K": [0.035, 0.35, 3.4, 27], "900 K": [0.031, 0.3, 3.0, 25]}, "third": {"300 K": [0.011, 0.11, 1.1, 9.9], "600 K": [0.011, 0.11, 1.1, 9.3], "900 K": [0.0099, 0.099, 0.98, 8.6]}}, "undoped_seebeck_coefficient_microvolt_per_K": {"900 K": -98}, "undoped_seebeck_coefficient_with_scattering_by_density_of_states_microvolt_per_K": {"900 K": -164}, "undoped_seebeck_coefficient_by_axis_microvolt_per_K": {"best conducting": {"900 K": -211}, "second": {"900 K": 106}, "third": {"900 K": -289}}, "undoped_conductivity_over_relaxation_time_1e18_per_ohm_m_s": {"900 K": 0.001}, "undoped_conductivity_over_relaxation_time_by_axis_1e18_per_ohm_m_s": {"best conducting": {"900 K": 0.0014}, "second": {"900 K": 0.0012}, "third": {"900 K": 0.00049}}, "undoped_carriers_of_each_sign_per_cm3": {"900 K": 1.6e+16}, "fermi_level_below_the_valence_band_top_eV": {"300 K": [-0.1, -0.04, 0.04, 0.19], "600 K": [-0.26, -0.14, -0.01, 0.18], "900 K": [-0.44, -0.26, -0.08, 0.16]}, "conductivity_mass_in_electron_masses": {"300 K": [0.76, 0.76, 0.79, 1.0], "600 K": [0.87, 0.87, 0.89, 1.1], "900 K": [0.99, 0.99, 1.0, 1.2]}, "seebeck_mass_in_electron_masses": {"300 K": [1.5, 1.5, 1.5, 1.7], "600 K": [1.6, 1.6, 1.6, 1.6], "900 K": [1.6, 1.6, 1.6, 1.5]}, "highest_power_factor_over_relaxation_time_1e10_W_per_m_K2_s": {"300 K": 11, "600 K": 26, "900 K": 37}, "doping_at_that_power_factor_per_cm3": {"300 K": 3e+20, "600 K": 4e+20, "900 K": 5e+20}, "seebeck_coefficient_at_that_power_factor_microvolt_per_K": {"300 K": 104, "600 K": 153, "900 K": 170}, "gap_of_these_bands_eV": 1.51}, "structure": {"cell": {"a": 6.272, "b": 6.607, "c": 8.201, "alpha": 113.68, "beta": 93.75, "gamma": 101.52}, "sites": [["In", "2i", -0.0137, 0.1159, 0.3459], ["In", "2i", 0.2857, 0.738, 0.097], ["Si", "2i", 0.4506, 0.5716, 0.6821], ["S", "2i", 0.1219, 0.517, 0.724], ["S", "2i", 0.3246, 0.2708, 0.0784], ["S", "2i", 0.4984, 0.7499, 0.5097]], "relaxed_in": "r²SCAN+rVV10", "starting_structure": "a calculated one from the Alexandria database"}, "ground_state": {"method": "r²SCAN+rVV10", "program": "dft", "energy_above_hull_meV_per_atom": 90, "magnetic_order": "none"}, "notes_on_the_results": {"notes": ["The bands have a gap of 1.51 eV, against a gap of 1.53 eV without spin–orbit coupling.", "Within 0.3 eV of their top, the valence bands have maxima at a point near k = (0.38, 0.38, −0.21) (2 valleys), at the zone-boundary point k = (0, 0.5, −0.5) (one valley, 0.11 eV lower) and at the zone-boundary point k = (0, 0.5, −0.5) (one valley, 0.21 eV lower). Here k is in the reciprocal axes of the conventional cell. Valleys with a barrier of under 15 meV between them count as one.", "The undoped values hang on the gap, and the coefficient above all on the assumption that electrons and holes have the same relaxation time. At 900 K they hold only for a perfect crystal, since a real one's defects can outnumber so few carriers. At 300 and 600 K the gap is too wide for the sums to give them.", "The remaining notes are on the crystal's structure and ground state.", "Another structure of this formula, one built by analogy with a form of Tl₂SiS₃, in space group P-1 too but with its atoms arranged differently, lies 6 meV per atom below the crystal."]}, "run_times": {"this_property": ["r²SCAN single point (12 atoms, 36 k-points): 9 s on 4 vCPUs (AMD EPYC).", "r²SCAN single point (12 atoms, 144 k-points): 8 s on 16 vCPUs (AMD EPYC).", "r²SCAN single point with band energies, 3 runs (12 atoms, 36 k-points): from 8 s (bands at 45 k-points) to 12 s (bands at 151 k-points) on 16 vCPUs (AMD EPYC), summing to 29 s.", "r²SCAN+SOC single point with band energies (12 atoms, 36 k-points, bands at 74 k-points): 1.9 min on 4 vCPUs (Intel Xeon Platinum 8488C).", "r²SCAN+SOC single point with band energies (12 atoms, 36 k-points, bands at 306 k-points): 2.3 min on 16 vCPUs (Intel Xeon).", "r²SCAN+SOC single point with band energies (12 atoms, 36 k-points, bands at 265 k-points): 4 s on one H100 GPU.", "BoltzTraP2, band interpolation and Boltzmann transport (12 atoms, 9 bands, 605 irreducible k-points): 7 s on 4 vCPUs (Intel Xeon).", "BoltzTraP2, band interpolation and search for valleys (12 atoms, 9 bands, 605 irreducible k-points): 5 s on 4 vCPUs (Intel Xeon).", "Together these used 55 vCPU-minutes and 4 s of an H100."]}}